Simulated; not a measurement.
{"title": "A matched pair for the selective deposition of La₂O₃: LaCp₃, with no inhibitor, on TiN(100) and on SiO₂", "precursor": "LaCp₃ [tris(cyclopentadienyl)lanthanum]", "series": ["Selective deposition: each precursor, with no inhibitor, on two surfaces. The first is bare TiN(100), and the second is amorphous SiO₂ with 4.1 OH per nm²"], "method": "Plane-wave PAW DFT, on periodic slabs. Learned potentials quenched any glass and proposed the poses and paths, and r²SCAN+rVV10 refined the lowest, so it gives the structures, bond lengths and charges. The other functionals' energies are single points on those structures, with hybrids only where the slab has a gap. A lower pose or path may exist, and only a few sorts of first reaction were searched.", "known_errors": "Such calculations failed our test of whether they predict a measured selectivity. A kinetic rule, which we fixed beforehand, turned their energies into a call of growth on one surface, on the other, or with no selectivity. It was right for 22 of 50 published cases (44%), where always saying “no selectivity” is right for 25. Of the 25 selective cases it got 6 and had 3 backwards, and it called 9 of the other 25 selective. Where all the functionals agreed it was right for 19 of 38. On 24 further cases it got 11, as does that same guess. This tests the slabs, the energies and that rule together, and says nothing of any one energy's accuracy. The simpler comparisons of rates that are given here weren't tested themselves, and neither they nor the methods' agreement should be read as a forecast of whether or where a film grows. Each surface is one small, ideal patch, which is taken to stay as it is. A rate is that of the most reactive site that was found, however scarce, so a face with few such sites can seem as reactive as one with many. Steps, grain boundaries, dirt, later reactions, the precursor's decomposition in the gas and the growth of nuclei are left out, so a ratio of first steps' rates isn't a film's selectivity. This method's transition states missed our check against measurements: r²SCAN+rVV10 put 18 of 19, mostly of small molecules on silicon and metals, lower against the gas than experiments do, and was off by 0.38 eV on average (76% of their mean size, or 3.7 decades in a rate at 250 °C), and rev-vdW-DF2 by 0.30 eV (59%). A second check judged r²SCAN+rVV10's mean errors by pass marks that we fixed beforehand. Its measurements are mostly of small molecules, and its desorptions mostly of weakly bound ones, near 200 K. The 55 free-energy barriers to desorption from metals were 22% off, mostly too high, which passes, but is no better than guessing one value for all (rev-vdW-DF2 was 30% off, mostly too low, and misses). Without Au and Ag r²SCAN+rVV10's error is 32%, which would miss. The 31 on bare oxides and graphite were 18% off, which passes (rev-vdW-DF2 was 29% off, and misses). The 20 prefactors of desorption were 1.5 decades off, mostly too high, which only just passes, but is no better than guessing one value for all. The 16 free-energy barriers to a first reaction on metals were 26% off, mostly too low, which misses (rev-vdW-DF2 was 26% off, mostly too low, and misses). The 14 free-energy barriers to a layer's decomposition on metals were 51% off, mostly too high, which misses, and is no better than guessing one value for all (rev-vdW-DF2 was 50% off, and misses). The worst was four times too high, in a perfect layer that left its fragments no free site, and 3 more layers gave no value. The 10 chances that a precursor reacts at a collision were 4.2 decades off, too high in 8, which misses, and is no better than guessing one value for all (rev-vdW-DF2 was 4.0 decades off, too high in 8, and misses). About half of those references are our estimates from the dose that saturates a face, whereas the calculation is for its best site. The 12 chances that H₂ or CH₄ reacts at a collision with a metal were 1.6 decades off, too high in 12, which passes (rev-vdW-DF2 was 1.0 decades off, too high in 10, and passes). The 43 full layers' densities were 27% off, which misses. On metals the outcome was right for 42 of 43 molecules that react on heating, and 18 of 27 that leave whole, which misses. Another 5 of its slowest cases hadn't ended. No rate was checked for a precursor of Mo, Ru or Hf, on a native oxide, or for any precursor on a layer. The SiO₂ slab isn't in its lowest form. The values here count from the slab as it was prepared, unless they say otherwise.", "definitions": "Energies are electronic ones, in eV, with no zero-point term. A binding energy, a top and a reaction energy count from the surface and the molecule apart, and are negative where they lie lower. A reaction's top is its highest saddle, or what stands in for one, and its products may lie higher still. Its barrier is that top above the whole molecule's bound state, as it's given. No barrier was searched between that state and the gas or a path's start, so the desorption barrier is taken as the binding's size. A reaction's values are those of the site where its path was followed, and its product may lie lower at another. A table of the fastest reaction's rates takes each method's own fastest at each temperature. A star marks what is bound to the surface, and ·H a molecule or ligand that has taken up a hydrogen.", "rates": {"about": "Rates are by transition-state theory, from each named method's energies on r²SCAN+rVV10's structures, with a value for each temperature. The spread is the range of the methods' logarithms. rev-vdW-DF2 and optB88-vdW are close kin, so their agreement shows little. Gases are ideal, with their translation, rigid rotation, symmetry number and spin. Calculated vibrations are r²SCAN+rVV10's harmonic ones, of the whole molecule and of the surface's light atoms that it engages. A small imaginary one counts as real, and any under 50 cm⁻¹ is raised to that. Estimated vibrations come from a rule of ours, which turns a gas's rigid motions into soft vibrations and is fitted to calculated ones, so their prefactors are only typical ones. On 919 calculated states, most of them outside that fit, it misses the free energy's thermal part by 12% on average (about 13-fold in a rate at 280 °C), and by far more with bulky ligands, so it's shifted to match a like calculated state where there is one. Every site is taken to cover 0.2 nm², to match the calculated one, to ignore its neighbours and to trap each molecule that strikes it while it's empty. Desorption follows from that by detailed balance. “At once” marks a constant over kT/h, about 10¹³ s⁻¹, where this theory fails and no spread is given. A reaction's rate is how fast an unreacted site is converted for good, if that were its only reaction. A product can fall back until its by-product leaves, or until a further step uses it up, which is assumed to take a second. Only the time that a site spends unreacted is counted, so a rate can exceed that step's. An H atom that splits off an arriving molecule on a metal is assumed not to return. The rate includes the wait for a molecule, so it can't exceed the collisions, and methods that all reach that limit may still differ on the barrier. Tunnelling, other conformers and a weakly bound molecule's free gliding are left out, so the spread isn't the whole error. These are single steps on an ideal face, and not rates of growth.", "celsius": [150, 250, 350], "pressures_Pa": {"precursor": 10}}, "surfaces": {"TiN(100)": {"is": "bare TiN(100)", "work_function_eV": {"r²SCAN+rVV10": 2.79}}, "SiO₂": {"is": "amorphous SiO₂ with 4.1 OH per nm²", "note": "This is one patch of 1.5 nm² of one glass, whose sites differ from each other and from other patches'. It has strained small rings, and hollows about 5 Å deep.", "slab's_band_edges_from_the_vacuum_eV": {"r²SCAN+rVV10": {"highest_filled": -8.15, "lowest_empty": -1.93}, "HSE06-D3(BJ)": {"highest_filled": -9.09, "lowest_empty": -1.75}}}}, "precursor_on_the_clean_surfaces": {"TiN(100)": {"cell": "1.16 nm², 104 atoms before the gas, 3×3 k-points and 510 eV", "whole_molecule": {"held_by": "1 bond between its La and the face's N", "shortest_distances_Å": {"its La to the face's N": 3.14}, "bader_charge_of_the_bound_molecule_e": -0.13, "binding_energy_eV": {"r²SCAN+rVV10": -1.31, "rev-vdW-DF2": -1.02, "optB88-vdW": -1.3, "spread": "0.29 eV (22%)"}, "vibrations": "calculated", "desorption": {"log10_prefactor_per_second_at_250_C": 18.5, "log10_rate_constant_per_second": {"r²SCAN+rVV10": [4.1, 6.9, 8.7], "rev-vdW-DF2": [7.6, 9.7, 11.1], "optB88-vdW": [4.2, 7.0, 8.8], "spread": [3.5, 2.8, 2.4]}}}, "fastest_reaction_by_r²SCAN+rVV10_at_250_C": {"equation": "LaCp₃ → C₁₅H₁₄La* + H*, by C–H scission, on the face's metal atoms", "doubts": ["Some of these results are doubtful; see the notes after them."], "sort": "scission of one of its C–H bonds on the face's metal atoms", "lengths_at_its_top_Å": {"C–H, parting": 1.46}, "bader_charge_of_the_gas's_atoms_at_its_end_e": -1.18, "barrier_eV": {"r²SCAN+rVV10": 1.18, "rev-vdW-DF2": 1.22, "optB88-vdW": 1.21, "spread": "0.04 eV (3%)"}, "top_eV": {"r²SCAN+rVV10": -0.13, "rev-vdW-DF2": 0.2, "optB88-vdW": -0.09, "spread": "0.33 eV (254%)"}, "reaction_energy_eV": {"r²SCAN+rVV10": -1.32, "rev-vdW-DF2": -0.83, "optB88-vdW": -1.23, "spread": "0.49 eV (37%)"}, "vibrations": "calculated", "log10_prefactor_per_second_at_250_C": 13.6, "notes_on_the_results": {"doubts": ["By r²SCAN+rVV10 at 250 °C its H could return within a second, so its rate holds only if that H is carried off."]}}, "log10_rate_of_the_fastest_reaction_per_site_per_second": {"r²SCAN+rVV10": [1.3, 0.9], "rev-vdW-DF2": [-2.1, -1.9, -1.8], "optB88-vdW": [1.1, 0.9, 0.6]}, "other_reactions": [{"equation": "LaCp₃ → La(C₅H₅)₂* + C₅H₅*", "doubts": ["Some of these results are doubtful; see the notes after them."], "r²SCAN+rVV10": {"top_eV": -0.77, "reaction_energy_eV": -1.05}, "notes_on_the_results": {"doubts": ["At 250 °C its product mostly falls back.", "On its path the molecule comes near its periodic image, so the values include that contact."]}}, {"equation": "LaCp₃ → C₁₅H₁₄La* + H*, by C–H scission, with the H going to the face's N", "r²SCAN+rVV10": {"top_eV": -0.5, "reaction_energy_eV": -0.58}, "notes_on_the_results": {"doubts": ["At 250 °C its product mostly falls back."]}}]}, "SiO₂": {"cell": "1.45 nm², 101 atoms before the gas, 1×1 k-points and 540 eV", "whole_molecule": {"held_by": "1 bond between its La and the face's O", "shortest_distances_Å": {"its La to the face's O": 2.76}, "its_most_stretched_bond": "La–C, by 4%", "bader_charge_of_the_bound_molecule_e": 0.05, "binding_energy_eV": {"r²SCAN+rVV10": -1.51, "rev-vdW-DF2": -1.4, "optB88-vdW": -1.75, "HSE06-D3(BJ)": -1.61, "ωB97M-V": -1.59, "spread": "0.35 eV (23%)"}, "vibrations": "calculated", "desorption": {"log10_prefactor_per_second_at_250_C": 18.0, "log10_rate_constant_per_second": {"r²SCAN+rVV10": [1.3, 4.5, 6.7], "rev-vdW-DF2": [2.6, 5.6, 7.6], "optB88-vdW": [-1.6, 2.2, 4.7], "HSE06-D3(BJ)": [0.2, 3.6, 5.9], "ωB97M-V": [0.4, 3.8, 6.0], "spread": [4.2, 3.4, 2.9]}}}, "fastest_reaction_by_r²SCAN+rVV10_at_250_C": {"equation": "O–H* + LaCp₃ → O–La(C₅H₅)₂* + CpH", "sort": "exchange of its C₅H₅ with the face's O–H", "lengths_at_its_top_Å": {"O–H, parting": 1.26, "H–C, forming": 1.37, "La–O, forming": 2.61}, "barrier_eV": {"r²SCAN+rVV10": 0.62, "rev-vdW-DF2": 0.67, "optB88-vdW": 0.62, "HSE06-D3(BJ)": 0.79, "ωB97M-V": 0.79, "spread": "0.17 eV (27%)"}, "top_eV": {"r²SCAN+rVV10": -0.89, "rev-vdW-DF2": -0.73, "optB88-vdW": -1.14, "HSE06-D3(BJ)": -0.82, "ωB97M-V": -0.8, "spread": "0.41 eV (46%)"}, "reaction_energy_with_the_by_product_in_the_gas_eV": {"r²SCAN+rVV10": -0.9, "rev-vdW-DF2": -0.87, "optB88-vdW": -1.18, "HSE06-D3(BJ)": -1.02, "ωB97M-V": -1.01, "spread": "0.31 eV (34%)"}, "desorption_barrier_of_the_by_product_eV": {"r²SCAN+rVV10": 0.67, "rev-vdW-DF2": 0.58, "optB88-vdW": 0.74, "HSE06-D3(BJ)": 0.63, "ωB97M-V": 0.71, "spread": "0.16 eV (24%)"}, "vibrations": "calculated", "log10_prefactor_per_second_at_250_C": 12.5}, "log10_rate_of_the_fastest_reaction_per_site_per_second": {"r²SCAN+rVV10": [4.1, 4.1, 4.1], "rev-vdW-DF2": [4.1, 4.1, 3.9], "optB88-vdW": [4.1, 4.1, 4.1], "HSE06-D3(BJ)": [4.0, 4.1, 4.0], "ωB97M-V": [4.0, 4.1, 4.0], "spread": [0.1, 0.0, 0.2]}}}, "comparison": {"about": "These are calculated steps on ideal slabs, and no forecast of whether or where a film grows, even where the methods agree. A rule that we built on such steps called 22 of 50 published cases of selective deposition rightly (44%), where always saying “no selectivity” gets 25. What follows comes from the same states as the rates above. The precursor's uptake is how often an empty site gains it for at least a second. Where the bound molecule stays that long, every collision is assumed to count, less any that a calculated saddle before that state turns back. Otherwise it's the collisions times the chance of its likeliest reaction that leaves its central atom there. It has a range where a product can fall back or carry that atom off, or where the whole molecule, if it ignored its neighbours, would fill most sites but leaves within a second, as the further step that uses that state up takes a second or no time. Where r²SCAN+rVV10 has a by-product leave within that second, its calculated exit is the further step, and gives no range.", "log10_of_the_precursor's_uptake_on_TiN(100)_over_that_on_SiO₂": {"r²SCAN+rVV10": ["-2.3 to 0.0", "-2.8 to 0.0", "-3.1 to 0.0"], "rev-vdW-DF2": ["-6.3 to 0.0", "-6.0 to -0.1", "-5.7 to -0.3"], "optB88-vdW": ["-2.8 to 0.0", "-3.2 to 0.0", "-3.4 to 0.0"], "spread": [4.0, 3.2, 2.6]}, "at_250_C": "By r²SCAN+rVV10, on TiN(100) the precursor is taken up by reacting (LaCp₃ → C₁₅H₁₄La* + H*, by C–H scission, on the face's metal atoms), at about 10^1 s⁻¹, or at about 10^4 s⁻¹ if the product of another path (LaCp₃ → La(C₅H₅)₂* + C₅H₅*), which can fall back, is used up at once. On TiN(100) that holds only if the H that it loses doesn't return. On SiO₂ the precursor is taken up by reacting (O–H* + LaCp₃ → O–La(C₅H₅)₂* + CpH), at about 10^4 s⁻¹. Its calculated uptake is left undecided between the two by all 3 methods. It's over 1 s⁻¹ on both by r²SCAN+rVV10 and optB88-vdW."}, "run_times": {"about": "Measured hours of all the calculations that this pair draws on, most of which other records share. A card is a GPU.", "programs": ["dft", "dft", "PET-MAD-S 1.6.0", "simple-dftd3 1.7"], "r²SCAN+rVV10": {"core_hours": 980.24}, "rev-vdW-DF2": {"core_hours": 48.59}, "optB88-vdW": {"core_hours": 91.48}, "HSE06-D3(BJ)": {"core_hours": 13.69}, "ωB97M-V": {"core_hours": 17.06, "card_hours": 0.01}, "searches, and other runs": {"core_hours": 155.03, "card_hours": 0.04}}}